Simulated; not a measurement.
{"formula": "Na2Li(NH2)3", "space_group": "P4_2/m", "property": "point defect", "of": {"defect": "Tb on Na's site", "site": ["Na", "2a", 0, 0, 0]}, "method": {"name": "DD-RSH-CAM supercell at one k-point, with the atoms held where r²SCAN left them after a search in PBEsol, and corrected for its size, with the 4f electrons of Tb held in the core, as many as Tb³⁺ has", "program": "VASP 6.6.1, with our DFT code for the band gap and the permittivities, and pydefect 0.10.1 for the correction", "known_error": "This sort of defect wasn't checked systematically, but donors' levels deeper than 0.1 eV were 0.4 eV from measured ones on average, and anion vacancies' 0.2 eV; any level at which the 4f shell of Tb gains or loses an electron is missing, and so is any charge that needs one."}, "notes": ["Charges from +2 to 0 were calculated, in a supercell of 96 atoms whose images lie 8.8 Å apart. There, at one mean-value k-point, away from Γ, VASP relaxed twelve defect structures with PBEsol, and then, with r²SCAN, the best at each charge that the defect held. A relaxation stops, often at its first step in the second functional, once it is predicted to gain under 4 meV more in the first or 8 meV in the second, and that gain is counted. One that runs out of steps may have up to 50 meV left. The size correction (after Kumagai and Oba) uses a static permittivity of 14.7 to 16.1 by axis. Of three sites it is on the one that is lowest at a charge of +2, by 0.02 and 0.08 eV in PBEsol. Its other charges were started only there, and on another site its levels may differ.", "Only the nearest neighbours are listed, so longer bonds may be left out.", "A shallow level's depth isn't the hybrid's own, since the model takes its mass and permittivity from the study in r²SCAN.", "The remaining notes are on the crystal's structure and ground state.", "The gap in r²SCAN is typically 20 to 30% too narrow, by our tests."], "caution": "Some of these results are doubtful; see the notes after them.", "structure": {"cell": {"a": 6.2, "c": 10.866}, "sites": [["Na", "2a", 0, 0, 0], ["Na", "2f", 0.5, 0.5, 0.25], ["Na", "4i", 0, 0.5, 0.1425], ["Li", "4j", 0.3578, 0.3473, 0], ["N", "4j", 0.2742, 0.6607, 0], ["N", "8k", 0.2015, 0.7236, 0.3389], ["H", "8k", 0.0557, 0.6554, 0.3586], ["H", "8k", 0.1652, 0.1627, 0.2266], ["H", "8k", 0.2432, 0.3082, 0.4263]], "relaxed_in": "r²SCAN", "starting_structure": "a calculated one from the Materials Project"}, "values": {"host_band_gap_eV": 6.19, "stable_charges": [2, 1, 0], "further_charges_may_be_stable": true, "transition_levels": [{"charges": "+2/+1", "above_valence_band_eV": 6.08, "below_conduction_band_eV": 0.11, "kind": "shallow donor"}, {"charges": "+1/0", "above_valence_band_eV": 6.17, "below_conduction_band_eV": 0.03, "kind": "shallow donor"}]}, "ground_state": {"method": "r²SCAN", "program": "our DFT code", "energy_above_hull_meV_per_atom": 0, "magnetic_order": "none"}, "notes_on_the_results": {"notes": ["VASP then ran DD-RSH-CAM on two of the defect's structures and on the perfect cell, with the atoms held. Those are the states that were stable in r²SCAN or might become so, and the hybrid hasn't tested any other charge. The valence-band top is the perfect cell's highest level, moved by r²SCAN's step from its k-point to the true top, and the gap of 6.2 eV is DD-RSH-CAM's by our DFT code. DD-RSH-CAM's share of exact exchange falls from 100% at short range to 38% at long range, which is the inverse of the crystal's electronic permittivity, and is half way between at 0.4 Å.", "As the Fermi level rises through the gap, the defect's charge goes from +2 to +1, then 0. (+2/+1) is shallow: no deeper state of its electron was found, and a hydrogen-like model with a calculated band mass of 0.47 free-electron masses binds it by roughly 0.11 eV. (+1/0) is shallow: no deeper state of its electron was found, and a hydrogen-like model with a calculated band mass of 0.47 free-electron masses binds it by roughly 0.026 eV. No negative state was found to be stable in the gap.", "Counting from the valence-band top, the study from r²SCAN's energies, in HSE06's gap of 4.0 eV, has (+2/+1) shallow, about 0.11 eV from the conduction-band bottom by a hydrogen-like model; (+1/0) shallow, about 0.026 eV from the conduction-band bottom by a hydrogen-like model.", "At a charge of +2, it has 6 N at 2.45 to 2.48 Å, 16 H at 2.76 to 3.31 Å, 2 Li at 3.16 Å and 4 Na at 3.59 Å, where Na had 16 H at 2.56 to 3.30 Å, 6 N at 2.70 to 2.75 Å, 2 Li at 3.09 Å and 4 Na at 3.47 Å.", "In DD-RSH-CAM some of the charge is in a band at a charge of +1, so that state is left out.", "The 4f electrons of Tb are held in the core, so any band edge, level or trapping that they would bring is left out. No run was made at a negative charge, since the search stops where PBEsol shows no level of the defect's own for more electrons, so such a state isn't ruled out.", "These further numbers aren't settled. A state at a charge of +1 isn't counted, since some of the charge is in a band. If it is counted, then by DD-RSH-CAM's own states, at +2 and +1, (+2/+1) lies 0.50 eV below the conduction-band bottom. The energy of so spread an electron depends on the cell. At its one k-point, the perfect crystal's lowest empty level lies 0.63 eV above the conduction-band bottom, and the electron gains up to 0.70 eV by exchange with itself."]}, "run_times": {"this_property": ["Our DFT code, r²SCAN DFPT permittivity and Born charges with their ground state (48 atoms, 36 k-points, further k-points of its own for the field's response): 22 s on 16 vCPUs (Intel Xeon).", "Our DFT code, RPA@r²SCAN dielectric matrix at one q-point with its ground state (48 atoms, 2 k-points, 1,742 empty bands, 150 eV screening cutoff): 1.9 min on 16 vCPUs (Intel Xeon).", "Our DFT code, DD-RSH-CAM single point (48 atoms, 18 k-points): 97 s on 16 vCPUs (Intel Xeon).", "Our DFT code, DD-RSH-CAM's screened stand-in single point with band energies (48 atoms, 18 k-points, bands at 1 k-point): 1.8 min on 16 vCPUs (Intel Xeon).", "Our DFT code, r²SCAN single point (48 atoms, 36 k-points): 14 s on 4 vCPUs (Intel Xeon).", "Our DFT code, HSE06 single point with band energies (48 atoms, 18 k-points, bands at 1 k-point): 89 s on 16 vCPUs (Intel Xeon).", "Our DFT code, r²SCAN single point with band energies (48 atoms, 75 k-points, bands at 4 k-points): 7 s on 16 vCPUs (Intel Xeon).", "Our DFT code, r²SCAN DFPT Γ-point phonons, permittivity and Born charges with their ground state (48 atoms, 36 k-points, further k-points of its own for the field's response): 76 s on 16 vCPUs (AMD EPYC).", "pydefect, finite-size charge corrections, 10 runs: 2 to 3 s each on 4 vCPUs, summing to 21 s.", "Its runs, timed or not, include those on the perfect crystal, and the semilocal search for the defect's structures."]}}